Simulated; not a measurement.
{"formula": "Zn2TeSe", "space_group": "Cm", "property": "point defect", "of": {"defect": "F on Se's site", "site": ["Se", "2a", 0.1819, 0, 0.0543]}, "method": {"name": "r²SCAN+rVV10 supercell at one k-point, searched from several starting structures in PBEsol, corrected for its size, and set against HSE06's band edges", "program": "VASP 6.6.1, with our DFT code for the band edges and the permittivity, and pydefect 0.10.1 for the correction", "known_error": "Twenty donors' levels were 0.15 eV from measured ones on average, but the seven deeper than 0.1 eV were 0.4 off and the worst 1.4; formation energies were 0.5 eV off for Schottky and Frenkel pairs, nearly all in halides, and a like calculation of neutral oxygen vacancies was 0.8 eV off."}, "notes": ["Charges from +1 to −1 were calculated, in a supercell of 48 atoms whose images lie 11.0 Å apart. There, at one mean-value k-point, away from Γ, VASP relaxed twelve defect structures with PBEsol, and then, with r²SCAN+rVV10, the best at each charge that the defect held. A relaxation stops, often at its first step in the second functional, once it is predicted to gain under 4 meV more in the first or 8 meV in the second, and that gain is counted. One that runs out of steps may have up to 50 meV left. The size correction (after Kumagai and Oba) uses a static permittivity of 9.9 to 10.1 by axis. Of two sites it is on the one that is lowest at a charge of +1, by 0.10 eV in PBEsol. Its other charges were started only there, and on another site its levels may differ.", "F₂ is taken as no richer than at 1000 K and 1 bar, and all else is at 0 K.", "Only the nearest neighbours are listed, so longer bonds may be left out.", "The remaining notes are on the crystal's structure and ground state.", "The gap in r²SCAN+rVV10 is typically 20 to 30% too narrow, by our tests.", "With spin–orbit coupling a gap in r²SCAN+rVV10 is usually too narrow, so it needn't be nearer the real one than the gap without."], "caution": "Some of these results are doubtful; see the notes after them.", "values": {"host_band_gap_eV": 2.1, "stable_charges": [1, -1], "transition_levels": [{"charges": "+1/-1", "above_valence_band_eV": 1.3, "below_conduction_band_eV": 0.8}], "formation_energy_with_fermi_level_at_valence_band_top_eV": {"+1": 0.43, "0": 2.17, "-1": 3.03}, "formation_energy_with_fermi_level_in_mid_gap_eV": 1.48, "growth_for_these_energies": {"favours_the_defect": "most", "chemical_potentials_from_elements_at_0_K_eV": {"F": -3.93, "Se": -1.66}, "in_equilibrium_with": ["the phases into which the crystal would decompose, in its place", "elemental Zn", "solid ZnSe from the Materials Project", "solid ZnF₂ from the Materials Project"]}, "capture_of_a_carrier": {"charge_before": 0, "captures": "electron", "zero_phonon_line_eV": 1.24, "relaxation_energy_eV": 0.85, "mean_phonon_energy_meV": 16, "huang_rhys_factor": 54.1, "classical_barrier_to_nonradiative_capture_eV": 0.04, "emission_peak_if_radiative_eV": null, "emission_width_at_300_K_eV": null}}, "structure": {"cell": {"a": 13.736, "b": 4.154, "c": 7.17, "beta": 100.22}, "sites": [["Zn", "2a", 0, 0, 0], ["Zn", "2a", 0.2363, 0, 0.7482], ["Zn", "2a", 0.4827, 0, 0.4668], ["Zn", "2a", 0.7463, 0, 0.2215], ["Te", "2a", 0.4301, 0, 0.8009], ["Te", "2a", 0.6761, 0, 0.54], ["Se", "2a", 0.1819, 0, 0.0543], ["Se", "2a", 0.9276, 0, 0.2906]], "relaxed_in": "r²SCAN+rVV10", "starting_structure": "a calculated one from the Alexandria database"}, "ground_state": {"method": "r²SCAN+rVV10", "program": "our DFT code", "energy_above_hull_meV_per_atom": 18, "magnetic_order": "none"}, "notes_on_the_results": {"notes": ["Aligned by the mean electrostatic potential, HSE06's valence-band top lies 0.27 eV below r²SCAN+rVV10's, and its conduction-band bottom 0.24 eV above r²SCAN+rVV10's, whose gap is 1.59 eV with the supercell's settings. These values leave out spin–orbit coupling, which narrows the ground state's gap by 0.17 eV. Unless it is said below, a deep level stays put while those edges move, so its depth changes by that edge's shift.", "The level (+1/−1) takes more than one electron at once (negative U), and there the charge 0 lies 0.44 eV higher.", "At a charge of +1, it has 2 Zn at 1.99 Å, where Se had 4 Zn at 2.44 to 2.48 Å (of which 2 Zn are now 3.53 to 3.59 Å away), and lies 0.7 Å off the site. At a charge of −1, it has 2 Zn at 2.00 Å, where Se had 4 Zn at 2.44 to 2.48 Å (of which 2 Zn are now 2.86 to 3.10 Å away), and lies 1.2 Å off the site, and 2 Zn atoms have moved 0.7 to 0.8 Å towards the defect's site.", "These energies put the crystal 18 meV per atom above its competing phases of other formulas, which is within the functional's error, so it is taken as level with them, which narrows the chemical potentials' range or fixes them.", "At a charge of 0 the defect can capture an electron from the conduction-band bottom, which frees 1.24 eV. The atoms then move, by 5.4 amu^½ Å in mass-weighted distance, and give 0.85 eV to phonons, so the emission peaks at 0.39 eV. Of that relaxation, 0.06 eV is the correction for the cell's size, mostly for the ions' polarisation beyond it. The motion and its forces are only those within the cell. By the forces that set off that motion, the phonons' mean energy is 16 meV, and so the Huang–Rhys factor is 54. That makes the band 0.27 eV wide at half its height in the cold, and 0.50 eV at 300 K. The two states' parabolas cross 0.04 eV up, which is the classical barrier to capture without light. Any error in HSE06's gap passes into these energies. This capture is at the level (0/−1), 0.86 eV above the valence-band top and 1.24 eV below the conduction-band bottom. That isn't among the levels above, since the state at a charge of 0 misses being stable by 0.44 eV where it comes nearest. In that state, with one unpaired electron and 45% of the atoms' spin on two Zn, it has 3 Zn at 2.05 to 2.49 Å, where Se had 4 Zn at 2.44 to 2.48 Å (of which 1 Zn is now 3.11 Å away), and lies 0.8 Å off the site. Stiff modes rule the phonons' mean energy, so the Huang–Rhys factor is a lower bound. By these energies so much of what the capture frees goes to phonons that it would hardly give light, so its peak and width are only for information. In our tests in GaN, this method's emission peaks were 0.15 to 0.9 eV too low.", "Another form of this crystal is 4 meV per atom lower, so this one may be unstable to a distortion that this supercell can't hold."]}, "run_times": {"this_property": ["Our DFT code, r²SCAN single point, 2 runs (8 atoms): 9 s (60 k-points) and 20 s (192 k-points) on 4 vCPUs (AMD EPYC).", "Our DFT code, r²SCAN single point with band energies, 4 runs (8 atoms): from 11 s (60 k-points, bands at 15 k-points) to 27 s (60 k-points, bands at 108 k-points) on 4 vCPUs (AMD EPYC), summing to 63 s.", "Our DFT code, HSE06 single point with band energies (8 atoms, 64 k-points, bands at 1 k-point): 72 s on 16 vCPUs (AMD EPYC).", "Our DFT code, r²SCAN DFPT Γ-point phonons, permittivity and Born charges with their ground state (8 atoms, 80 k-points, 480-point k-mesh for the density and further k-points of its own for the field's response): 2.2 min on 16 vCPUs (AMD EPYC).", "pydefect, finite-size charge corrections, 13 runs: 2 to 4 s each on 4 vCPUs, summing to 29 s.", "Its runs, timed or not, include those on the perfect crystal, and any on an element, but not those behind its hull of competing phases."]}}